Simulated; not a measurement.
{"step": "CH2CCCH2CHC* + O* → CH2CCCHCHC* + OH*", "face": "Ir(211)", "about": "Part of a network of reactions for the thermal atomic layer deposition of Ir on itself. The slab was cut from the crystal at rev-vdW-DF2's lattice (a = 3.859 Å), and is 8.5 Å thick, with its lowest 50% of atoms held. It has (111) terraces three atoms wide, between (100) steps. In rev-vdW-DF2's tests of this slab with Cl, CO and an adatom, a finer k-mesh than the energies' moved an energy of adsorption by up to 0.008 eV (0.4%), a wider cell (where the site was the same) by 0.009 eV (0.5%), and more held layers by 0.02 eV (1.2%), where the percentages are of those energies' mean size.", "method": "Plane-wave PAW DFT in our DFT code. rev-vdW-DF2 made the structures and vibrations, from starts that learned potentials proposed, and r²SCAN+rVV10, optB88-vdW and RPBE are single points on those structures. optB88-vdW is close kin to rev-vdW-DF2, so their agreement shows little, and RPBE has no dispersion, so it binds large fragments too weakly. A star marks what is adsorbed. Each fragment is alone in its cell on a clean face, where a film that grows is crowded and rough. Energies are electronic, with no zero-point energy unless they say so. The slab is Ir72, with its lowest 36 atoms held, in a cell of 1.09 nm² by 25 Å, with a dipole correction. Its k-mesh is 2×2 shifted for structures and 3×3 shifted for energies, which are extrapolated from a Gaussian smearing of 0.2 eV. Each energy had a search for lower electronic states. rev-vdW-DF2's also tested for a magnet, and the other methods have spin only where it found one. Wavenumbers are with the slab held still, so by the reduced mass the stretch of a bond to one of its atoms is too low, by up to about half where that atom is much the lighter. Reactants and products are each at their lowest found, and apart, from runs that aren't among those timed here. Atoms count as bonded within 1.22 times the sum of their covalent radii plus 0.1 Å, and hollows of different stacking aren't told apart.", "search": "The learned potential PET-MAD began 18 scans and 40 guesses with the bonds half made, and refined the lowest, which it also tried at 24 other places. Another learned potential climbed from 32 copies of the lowest tops. DFT tried 2 of the lowest paths, and a lower one may exist. Moves between sites and conformers are taken to be faster than the step. One calculator jumped between all these structures, which is the likely cause of any warning on its trajectory's energy.", "known_errors": ["Against 15 barriers of small molecules on Ru, Rh, Ir and NiAl, derived from measurements (three are those of functionals that match molecular beams, one of them RPBE), the mean absolute error was 0.41 eV (46% of the mean size) in rev-vdW-DF2, 0.50 (55%) in r²SCAN+rVV10, 0.35 (39%) in optB88-vdW and 0.16 (18%) in RPBE. On average rev-vdW-DF2 put the 7 from the gas 0.56 eV (77%) too low, the 5 splittings on the surface 0.29 eV (31%) too low and the 3 recombinations 0.28 eV (22%) too high. In rev-vdW-DF2, 29 differences between them of over 0.2 eV (0.87 on average) were 58% off, and 86% had the right sign. So rev-vdW-DF2 missed our pass mark (0.2 eV and 25%, with differences under 50% off and 85% right in sign). RPBE met it. Trends between faces are barely tested. No measured case had a halogen, a precursor or a large ligand, or was on Mo or a silicide.", "A random 162 steps were searched again on PET-MAD alone, about three times as hard and from another seed. In rev-vdW-DF2 its top was over 0.1 eV lower (about 14% of a typical barrier) in 24, and that much higher in 11. Only 10 of the lower ones were converged saddles that lead to the products, and those were at most 0.5 eV lower.", "As a test of the program alone, VASP made r²SCAN+rVV10 single points on the same structures for 1099 steps of smaller fragments without spin. Its barriers differed from our DFT code's by a mean 0.004 eV (0.6% of their mean size), and by at most 0.03."], "outcome": "The top is a saddle that was converged on DFT's forces, with a negative curvature along its mode. DFT relaxations from its two sides gave the structures before and after it. Those could stop at 0.05 eV/Å, so either may be a shelf and no true minimum.", "top_above_the_reactants_eV": {"rev-vdW-DF2": 1.19, "r²SCAN+rVV10": 1.23, "optB88-vdW": 1.29, "RPBE": 1.65, "range": "0.46 eV, 34% of their mean size (0.10 eV without RPBE)"}, "reaction_energy_eV": {"rev-vdW-DF2": -0.04, "r²SCAN+rVV10": -0.1, "optB88-vdW": 0.05, "RPBE": 0.22, "range": "0.32 eV, 312% of their mean size (0.15 eV without RPBE)", "signs": "differ"}, "rates": {"about": "By transition-state theory, at kT/h over the highest in free energy of the top and the two sides, with no tunnelling, diffusion or count of equivalent paths. Where two fragments meet, a constant is per site, and is to be multiplied by both coverages. The adsorbate's atoms vibrate harmonically on a rigid slab, with imaginary modes and those under 50 cm⁻¹ raised to that, which understates the entropy of what is loosely bound.", "°C": [200, 300, 400], "forward": {"rev-vdW-DF2_zero_point_change_to_the_top_eV": -0.15, "rev-vdW-DF2_prefactor_over_the_top_at_300_°C_per_s": "3.1e+12", "log10_rate_constant_per_s": {"rev-vdW-DF2": [1.3, 3.3, 4.7], "r²SCAN+rVV10": [0.9, 3.0, 4.4], "optB88-vdW": [0.3, 2.5, 4.0], "RPBE": [-3.5, -0.7, 1.3], "range": [4.8, 4.0, 3.4], "range_without_RPBE": [1.0, 0.8, 0.7]}}, "backward": {"rev-vdW-DF2_zero_point_change_to_the_top_eV": -0.11, "rev-vdW-DF2_prefactor_over_the_top_at_300_°C_per_s": "2.4e+12", "log10_rate_constant_per_s": {"rev-vdW-DF2": [0.4, 2.5, 4.0], "r²SCAN+rVV10": [-0.7, 1.6, 3.2], "optB88-vdW": [0.3, 2.4, 3.9], "RPBE": [-1.7, 0.7, 2.5], "range": [2.1, 1.8, 1.5], "range_without_RPBE": [1.1, 0.9, 0.8]}}}, "in_rev-vdW-DF2": {"apart": {"CH2CCCH2CHC*": "C to 3 Ir; C to 1 Ir (×2); C to 2 Ir (×2)", "O*": "O to 2 Ir", "CH2CCCHCHC*": "C to 3 Ir; C to 1 Ir (×3); C to 2 Ir (×2)", "OH*": "O to 2 Ir"}, "along_the_path": {"before": {"eV_against_the_top_on_the_structures_mesh": -0.6, "parting_C4–H5_Å": 1.11, "forming_H5–O12_Å": 2.22, "bonded": "C to 3 Ir; C to 1 Ir (×2); C to 2 Ir (×2); O to 2 Ir"}, "top": {"eV_against_the_top_on_the_structures_mesh": 0.0, "parting_C4–H5_Å": 1.39, "forming_H5–O12_Å": 1.25, "bonded": "C to 3 Ir; C to 1 Ir (×2); C to 2 Ir (×2); O to 2 Ir"}, "after": {"eV_against_the_top_on_the_structures_mesh": -0.47, "parting_C4–H5_Å": 2.22, "forming_H5–O12_Å": 0.98, "bonded": "C to 3 Ir; C to 2 Ir (×2); C to 1 Ir; O to 2 Ir"}}, "at_the_top": {"bonds_to_the_slab_Å": {"C1–Ir(s)": [1.99, 2.06, 2.07], "C2–Ir(s)": [2.33], "C7–Ir(s)": [2.06, 2.16], "C8–Ir(s)": [2.08, 2.22], "C9–Ir(s)": [2.18], "O12–Ir(s)": [1.98, 2.11]}, "own_bonds_Å": {"C1–C2": 1.43, "C2–C4": 1.48, "C4–H5": 1.39, "C4–C7": 1.48, "C7–C8": 1.46, "C8–C9": 1.43, "H5–O12": 1.25}, "bader_charge_e": -1.25, "bader_charges_e": {"C1": -0.38, "C2": -0.04, "C4": -0.1, "C7": -0.2, "C8": -0.19, "C9": -0.1, "O12": -0.84}, "work_function_eV": {"clean": 5.53, "with_it": 4.96}, "d_band_centre_of_the_bonded_atoms_when_clean_eV": -2.12, "largest_move_of_a_slab_atom_Å": 0.19, "wavenumbers_cm-1": "1415i 188 206 251 297 335 338 378 389 409 471 484 504 531 597 625 659 729 802 892 909 923 972 1032 1111 1199 1234 1274 1298 1341 1348 1407 2995 2996 3027 3089", "structure_Å": "C1 0.00 0.00 0.30; C2 0.82 -0.54 1.35; H3 1.02 0.15 2.18; C4 1.14 -1.95 1.65; H5 -0.13 -2.46 1.87; H6 1.72 -2.04 2.58; C7 1.50 -2.93 0.61; C8 2.56 -3.94 0.68; C9 2.90 -4.86 1.73; H10 3.95 -5.12 1.87; H11 2.28 -4.88 2.63; O12 -1.09 -3.19 1.56; Ir(s) -0.76 -0.78 -1.37; Ir(s) -0.41 1.82 -0.58; Ir(s) 1.83 0.15 -0.64; Ir(s) 1.41 -2.44 -1.39; Ir(s) -0.10 -4.25 0.04; Ir(s) 3.50 -4.14 -1.17; Ir(s) 2.05 -6.02 0.10; Ir(s) -2.24 -2.53 0.09"}}, "run_times": ["a search for a fragment's poses with the learned potential PET-MAD (83 atoms): 486 s on 16 vCPUs (Intel Xeon).", "a search for a step's saddles with the learned potential PET-MAD (84 atoms): 1,220 s on 16 vCPUs (Intel Xeon).", "rev-vdW-DF2 search for a saddle and its ends in our DFT code, with the learned potential PET-MAD choosing the steps (84 atoms): 729 s on 16 vCPUs (Intel Xeon).", "rev-vdW-DF2 relaxation of a slab in our DFT code (72 atoms): 37 s on 16 vCPUs (AMD EPYC).", "rev-vdW-DF2 single point on a slab in our DFT code, with a search for lower electronic states, 3 runs (72 to 84 atoms): 23 to 823 s each on 16 vCPUs (AMD EPYC, Intel Xeon).", "r²SCAN+rVV10 single point on a slab in our DFT code, with a search for lower electronic states, 2 runs (72 to 84 atoms): 120 to 193 s each on 16 vCPUs (AMD EPYC).", "optB88-vdW single point on a slab in our DFT code, with a search for lower electronic states, 2 runs (72 to 84 atoms): 48 to 74 s each on 16 vCPUs (AMD EPYC).", "RPBE single point on a slab in our DFT code, with a search for lower electronic states, 2 runs (72 to 84 atoms): 37 to 53 s each on 16 vCPUs (AMD EPYC).", "searches for saddles and their ends with a learned potential, and not DFT (84 atoms): 14 s on one shared H100.", "rev-vdW-DF2 force constants of an adsorbate by finite differences in our DFT code, 2 runs (84 atoms): 577 to 2,819 s each on 16 vCPUs (AMD EPYC, Intel Xeon)."]}